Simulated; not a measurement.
{"formula": "Ca5Al2Si2N8", "space_group": "Pbcn", "property": "elastic stiffness", "method": {"name": "r²SCAN, from the stresses under strains of about 1% with the atoms relaxed, at 0 K", "program": "dft", "known_error": "In our tests of r²SCAN on semiconductors and insulators without moments, the bulk modulus was typically 6% from the measured one (167 crystals), and the shear modulus 4%, mostly too high (57)."}, "notes": ["The constants are the independent ones, in Voigt's notation, with x along a and y in the plane of a and b.", "The first three moduli are a polycrystal's, as Hill's means of Reuss's and Voigt's bounds, and they give the sound speeds and the Debye temperature. The hydrostatic bulk modulus is a single crystal's, in the limit of zero pressure. The minimum conductivity is Cahill's estimate of what vibrations alone would carry in the same solid fully disordered, at high temperature, and isn't the crystal's.", "An elastically stable crystal can still have unstable vibrations.", "The remaining notes are on the crystal's structure and ground state.", "The gap in r²SCAN is typically 20 to 30% too narrow, by our tests."], "values": {"bulk_modulus_GPa": 137, "shear_modulus_GPa": 82.3, "young_modulus_GPa": 206, "poisson_ratio": 0.25, "elastically_stable": true, "elastic_constants_GPa": {"C11": 238, "C12": 97.4, "C13": 61.8, "C22": 253, "C23": 72.4, "C33": 282, "C44": 85.5, "C55": 64.8, "C66": 86.3}, "density_g_per_cm3": 3.21, "hydrostatic_bulk_modulus_GPa": 137, "bulk_modulus_bounds_GPa": [137, 137], "shear_modulus_bounds_GPa": [81.1, 83.4], "universal_anisotropy_index": 0.14, "bulk_over_shear_modulus": 1.67, "young_moduli_along_x_y_z_GPa": [196, 205, 256], "linear_compressibilities_along_x_y_z_per_TPa": [2.66, 2.25, 2.39], "longitudinal_sound_speed_km_per_s": 8.78, "transverse_sound_speed_km_per_s": 5.06, "mean_sound_speed_km_per_s": 5.62, "debye_temperature_K": 714, "minimum_lattice_thermal_conductivity_W_per_m_K": 1.9}, "structure": {"cell": {"a": 9.225, "b": 6.141, "c": 15.448}, "sites": [["Ca", "4c", 0, 0.1384, 0.25], ["Ca", "8d", 0.141, 0.1259, 0.5748], ["Ca", "8d", 0.1976, 0.1698, 0.8964], ["Al", "8d", 0.1451, 0.411, 0.737], ["Si", "8d", 0.0065, 0.4064, 0.4294], ["N", "8d", 0.0188, 0.4275, 0.8385], ["N", "8d", 0.0466, 0.1409, 0.4097], ["N", "8d", 0.1409, 0.4858, 0.0052], ["N", "8d", 0.2242, 0.1362, 0.7328]], "relaxed_in": "r²SCAN", "starting_structure": "a calculated one from the Materials Project"}, "ground_state": {"method": "r²SCAN", "program": "dft", "energy_above_hull_meV_per_atom": 0, "magnetic_order": "none"}, "run_times": {"this_property": ["r²SCAN relaxation in a fixed cell for the elastic constants, 3 runs (68 atoms, 24 k-points): from 4 s (2 steps) to 5 s (5 steps) on one H100 GPU, summing to 14 s.", "r²SCAN relaxation in a fixed cell for the elastic constants, 4 runs (68 atoms, 24 k-points): from 18 s (5 steps) to 50 s (6 steps) on 16 vCPUs, summing to 2.3 min.", "Together these used 37 vCPU-minutes and 14 s of an H100."]}}